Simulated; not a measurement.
{"formula": "La2Mo2O7", "space_group": "Pnnm", "property": "lattice thermal conductivity", "of": {"temperature_K": 300}, "method": {"name": "harmonic phonons by finite displacements in r²SCAN+U", "program": "Our DFT code for the forces and phonopy 4.13 for the interpolation, with our own scripts for the force constants and sums", "known_error": "In our tests of r²SCAN, 11 of 136 crystals with a measured structure had an imaginary mode, and in 7 crystals whose lowest mode was at 20i to 73i cm⁻¹, VASP's lay within 9 cm⁻¹ of it."}, "notes": ["Its magnetic state has less symmetry than its space group, as has any distortion that comes with it, which can split modes, and where it makes two kinds of one named point, the softer is listed.", "Wavevectors q are in the reciprocal axes of the conventional cell.", "The remaining notes are on the crystal's structure and ground state.", "A real form can lie above another if it is made at high pressure or temperature. DFT can also misrank two forms, as r²SCAN puts rutile above anatase, and hcp Co above bcc.", "The gap in r²SCAN+U may be too narrow, but a U on Mo or W can also open a gap in a crystal that is really a metal.", "r²SCAN+U can choose the wrong magnetic order, or give one to a crystal that really has none."], "caution": "Some of these results are doubtful; see the notes after them.", "values": {"conductivity_W_per_m_K": null}, "structure": {"cell": {"a": 6.041, "b": 12.414, "c": 3.929}, "sites": [["La", "4g", 0.3973, 0.3445, 0], ["Mo", "4g", 0.311, 0.0534, 0], ["O", "2a", 0, 0, 0], ["O", "4g", 0.1459, 0.201, 0], ["O", "4g", 0.2295, 0.5438, 0], ["O", "4g", 0.3882, 0.884, 0]], "relaxed_in": "r²SCAN+U (U = 2.7 eV on Mo)", "starting_structure": "a measured one from the Crystallography Open Database"}, "ground_state": {"method": "r²SCAN+U", "program": "our DFT code", "energy_above_hull_meV_per_atom": 67, "magnetic_order": "antiferromagnetic"}, "notes_on_the_results": {"notes": ["No conductivity was calculated, since the Boltzmann equation needs every phonon to be real.", "There are imaginary modes at 2 of the 8 wavevectors that were calculated. The lowest calculated mode is 37i cm⁻¹ at q = (1/2, 0, 1/2). It has 88% of its kinetic energy on O and 11% on La. O moves furthest. So the crystal would distort at 0 K, unless zero-point motion prevents it. Heat can make such a structure stable, which harmonic phonons can't show.", "The remaining notes are on the crystal's structure and ground state.", "The crystal lies 67 meV per atom above another structure of this formula, one built by analogy with a form of Sm₂Mo₂O₇, in space group I4_1/a.", "A U works against bonds between atoms of Mo or W, and favours moments in their place: in our tests with r²SCAN, it removed the pairs of MoO₂'s measured structure, and took the real La₂Mo₂O₇ from 9 to 67 meV per atom above the hull. This crystal has such bonds, so its energy above the hull is probably too high. Here such atoms have moments and lie near enough to bond, so those moments, the structure and any gap may be false."]}, "run_times": {"this_property": ["Our DFT code, r²SCAN+U single point, 154 runs (spin-polarised): from 71 s (44 atoms, 48 k-points) to 14 min (88 atoms, 24 k-points) on 16 vCPUs, summing to 10 h.", "Our DFT code, PBEsol+U single point, 2 runs (44 atoms, 16 k-points, spin-polarised): 39 to 71 s each on 4 vCPUs (AMD EPYC).", "Our DFT code, PBEsol+U single point (44 atoms, 72 k-points, spin-polarised): 33 s on 16 vCPUs (AMD EPYC).", "Our DFT code, PBEsol+U search for the lowest filling of the orbitals (44 atoms, 4 k-points, spin-polarised, light settings): 4.8 min on 4 vCPUs (AMD EPYC).", "Our DFT code, PBEsol+U relaxation (44 atoms, 16 k-points, spin-polarised, 7 steps): 46 s on 16 vCPUs (AMD EPYC).", "Our DFT code, PBEsol+U single point with band energies, 3 runs (44 atoms, 72 k-points, spin-polarised): from 63 s (bands at 36 k-points) to 79 s (bands at 59 k-points) on 16 vCPUs (AMD EPYC), summing to 3.5 min.", "Our DFT code, PBEsol+U DFPT permittivity and Born charges with their ground state (44 atoms, 48 k-points, 192-point k-mesh for the field's response in a reduced basis, spin-polarised): 12 min on 32 vCPUs (AMD EPYC).", "phonopy, phonon spectrum and thermal properties from given force constants (22 atoms): 4 s on 4 vCPUs (AMD EPYC).", "phonopy, phonon density of states from given force constants (22 atoms): 2 s on 4 vCPUs (AMD EPYC).", "Together these used 169 vCPU-hours."]}}